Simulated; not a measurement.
{"formula": "Fe3GaAl2", "space_group": "Pmmm", "property": "plasma frequency and Fermi velocity", "method": {"name": "r²SCAN", "program": "The DFT code and BoltzTraP2 26.3.1", "known_error": "In our tests on 28 metals, its plasma frequencies missed the measured ones by 13% in the median and were mostly too high, most of all in the magnets Fe and FeSn, at 1.7 and 2.6 times the measured."}, "notes": ["BoltzTraP2 interpolated the bands from 4084 irreducible k-points. The sums over the Fermi surface are at 300 K, without spin–orbit coupling. The plasma frequency is Drude's, unscreened. All electrons are taken to have one mean free path λ, which isn't calculated. Correlations that make electrons heavier are left out.", "These are the figures of the magnetic order that is given, and can change much with that order.", "The remaining notes are on the crystal's structure and ground state.", "r²SCAN puts the magnetic metals Cr, Fe and Co too low in energy beside many of their compounds, so one that has been made can seem unstable, most of all where that element is among its competing phases.", "r²SCAN can give a metal moments that are too large, or that the real one lacks, and can choose the wrong order."], "caution": "The crystal's structure or ground state is in some doubt; see the notes after the results.", "values": {"plasma_frequency_eV": 2.91, "rms_fermi_velocity_1e5_m_per_s": 4.34, "resistivity_times_mean_free_path_1e-16_ohm_m2": 26.3, "lowest_plasma_frequency_eV": 2.8, "highest_plasma_frequency_eV": 2.97, "resistivity_times_mean_free_path_along_best_axis_1e-16_ohm_m2": 23.9, "resistivity_times_mean_free_path_along_worst_axis_1e-16_ohm_m2": 31.6}, "structure": {"cell": {"a": 2.735, "b": 3.383, "c": 8.187}, "sites": [["Fe", "1a", 0, 0, 0], ["Fe", "2q", 0, 0, 0.3342], ["Ga", "1h", 0.5, 0.5, 0.5], ["Al", "2t", 0.5, 0.5, 0.1663]], "relaxed_in": "r²SCAN", "starting_structure": "a calculated one from the Alexandria database"}, "ground_state": {"method": "r²SCAN", "program": "dft", "energy_above_hull_meV_per_atom": 42, "magnetic_order": "antiferromagnetic"}, "notes_on_the_results": {"notes": ["The plasma frequency is 2.97 eV along c, 2.96 along a and 2.80 along b, with a root mean square of 2.91.", "The resistivity times λ is 23.9 × 10⁻¹⁶ Ω m² along c, 24.6 along a and 31.6 along b, with a harmonic mean of 26.3.", "The remaining notes are on the crystal's structure and ground state.", "The crystal's relaxation began in space group P4/mmm with 6 atoms in the primitive cell, and didn't keep that symmetry.", "Against the structure on which the magnetic orders were first compared, the lowest one's relaxation strains the crystal by up to 11.8%."]}, "run_times": {"this_property": ["r²SCAN single point with band energies, 17 runs (12 atoms, 540 k-points, spin-polarised): from 16 s (bands at 96 k-points) to 33 s (bands at 584 k-points) on 16 vCPUs (AMD EPYC), summing to 7.1 min.", "BoltzTraP2, band interpolation and Boltzmann transport, 4 runs (12 atoms, 16 bands): from 4 s (96 irreducible k-points) to 13 s (1,573 irreducible k-points) on 4 vCPUs (AMD EPYC), summing to 28 s.", "BoltzTraP2, band interpolation and Boltzmann transport (12 atoms, 16 bands, 4,084 irreducible k-points): 67 s on 32 vCPUs (Intel Xeon).", "Together these used 2.5 vCPU-hours."]}}